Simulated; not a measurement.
{"case": "Sb in place of Si at the interface of PtSi(001) on Si(001)", "method": "The results below are calculated by density functional theory, and not measured. Each follows the name of its functional. The learned potential PET-MAD relaxed 320 starting structures. From its lowest and displacements of the best, r²SCAN in our DFT code (PAW, 500 eV, Gaussian smearing of 0.1 eV) relaxed 27 to 0.02 eV/Å on a shifted 2×2 k-mesh, and gave the listed sites' values on 4×4. The slab has a dipole correction. Its two ends are held, at the distance that PET-MAD's relaxation or else the clean cell gave, unless r²SCAN's stress across it was over 0.3 GPa and so reset that. HSE06, also in our DFT code, ran on the whole cell at r²SCAN's structures. Its value is its difference from r²SCAN on 2×2, added to r²SCAN's. Taking that on 2×2 with another shift instead moves the energies and shifts that are given by up to 0.03 eV. For 2 of HSE06's sites our DFT code warned that a state with a gap or unpaired electrons might lie lower, which wasn't pursued. Band edges are the bulk crystal's in the same functional, placed in the cell by the potential at its atoms. A site has spin only where a moment is given. Nothing has spin–orbit coupling.", "check_against_measurements": "This method failed its check against measurements: r²SCAN missed 14 segregation and partition energies at silicides and germanides by 0.46 eV (root mean square), against 0.28 eV for guessing zero, though nearly all of those rest on one study each and about half weren't at equilibrium. Its shifts at the lowest site missed 22 measured changes in the effective barrier, mostly at unknown densities of dopant, by 0.26 eV, against 0.29 eV for guessing no change, and had the right sign for only 11 of the 15 that were 0.1 eV or more. No measurement tested the segregation energy from the semiconductor's interior, which site is lowest, the barriers themselves, or any value in HSE06 or at the lower density.", "numerical_checks": "In 24 cases at contacts, r²SCAN single points in VASP came within 0.08 eV of our DFT code's for one segregation energy each and any shift, and a finer k-mesh moved those by up to 0.04 eV. A longer search found no lower site for that energy but for a form of Se in Si that only a dense sheet can take. A slab thinner by a fifth moved four dopants' energies at one contact by up to 0.07 eV from the semiconductor's interior and 0.13 eV from the metal's.", "limits": "This is one ordered interface at 0 K, with one dopant atom in each cell. It has no steps, dislocations, vacancies, clusters or second phases, which can dominate a real sample, and nothing tests whether so much of the dopant would dissolve.", "interface": "Calculated figures here are r²SCAN's, unless another method is named. PtSi (MnP type, space group Pnma, with a = 5.61, b = 3.61 and c = 5.95 Å before straining) is laid with its (001) face on Si(001), and its [0 1 0] direction along the semiconductor's [1 0 0]. The semiconductor has r²SCAN's own lattice, and the contact is strained to fit it, by +0.5% along that direction and −3.0% across it. That leaves it under a mean compression of 2.9 GPa, which a relaxed film lacks. That stress raises a dopant's energy inside the contact by about 0.09 eV for each 5 Å³ that it adds, and does the opposite for one that shrinks the crystal. This orientation was picked because it fits a small cell, and needn't be the one in which a real film grows. Inside the contact, atoms have relaxed 0.07 Å (root mean square) off the strained crystal's sites. The Si ends in a plane of 8 Si, with 2 bonds between those atoms. The next plane has 2 Si, and the one over it 6 Si. The bonds from the semiconductor to the contact, up to 1.2 times the sum of the covalent radii, are 10 Si–Si of 2.32 to 2.49 Å and 2 Si–Pt of 2.44 Å. The contact lacks 1 Pt, whose site 2.6 Å over the boundary is empty. The slab has 29 Å of the semiconductor under 15 Å of the contact. The contact's far face is held on the strained crystal's sites, and is bare. Hydrogen closes every bond of the semiconductor's far face. The learned potential PET-MAD searched over where each crystal ends and how the two lie, with single atoms of Pt and Si added or removed, and r²SCAN relaxed 10 of its lowest structures. The lowest of those was taken. Short anneals with that potential then found no lower arrangement of the same atoms. The search may have missed a lower structure, and kept only abrupt ones, so any mixing or further reaction of the two crystals is left out. The structure wasn't compared with a measured one.", "definitions": "The segregation energy is that of the cell with Sb on the lowest site found at the interface, less that with it on the lowest found in one side's interior, both in place of Si. It is negative where the dopant prefers the interface, which reaches from about 3.7 Å under the boundary to 3.6 Å over it. The boundary is the height at which Si, below, meets PtSi. The energies in sites count from that lowest site at the interface. Every cell is neutral and has one dopant, so in an interior too the dopants form a sheet. Its carriers can pass to the other side, 1 to 2 nm away, so that reference isn't a bulk crystal's at a set Fermi level. The shift is the doped cell's barrier for electrons less the clean cell's, from the electrostatic potential at the deep atoms of each side, so that it includes any band bending in the first 1 to 2 nm. The barrier for holes changes by as much the other way. A barrier lies between the Fermi level and a band edge of bulk Si, and is negative where the Fermi level is in that band. Sb was also tried in place of Pt or as an interstitial, with DFT only where the potential put that near the lowest. Sites that replace different atoms are compared at the chemical potentials that the crystals Si and PtSi set.", "warnings": ["There is no value at a lower density, so how far the results are from a lone dopant's is untested.", "Some of these results are doubtful; see the notes after them."], "dopant_density_in_1e14_per_cm2": 0.84, "segregation_energy_eV": {"from the interior of Si": {"r2SCAN": -1.09, "HSE06": -1.16}, "from the interior of PtSi": {"r2SCAN": -1.74, "HSE06": -1.8}}, "electron_barrier_shift_eV": {"r2SCAN": -0.16, "HSE06": -0.23}, "lowest_site_at_the_interface": {"relaxed_in": "r2SCAN", "place": "the first atomic layer of Si", "sort": "in place of Si", "height_over_the_boundary_A": -0.7, "neighbours": "3 Si at 2.58 to 2.65 Å and 1 Pt at 2.65 Å", "replaces_atom": 162}, "partition_energy_eV": {"inside PtSi less inside Si": {"r2SCAN": 0.65, "HSE06": 0.65}}, "barriers_eV": {"r2SCAN": {"clean": {"for electrons": 0.75, "for holes": 0.03}, "doped": {"for electrons": 0.59, "for holes": 0.19}}, "HSE06": {"clean": {"for electrons": 1.0, "for holes": 0.15}, "doped": {"for electrons": 0.77, "for holes": 0.38}}}, "sites": [{"relaxed_in": "r2SCAN", "place": "the interior of Si", "sort": "in place of Si", "height_over_the_boundary_A": -15.6, "neighbours": "4 Si at 2.56 Å", "replaces_atom": 83, "counts_as_the_interface": false, "energy_eV": {"r2SCAN": 1.09, "HSE06": 1.16}, "raises_the_upper_ends_levels_against_the_lowers_by_eV": {"r2SCAN": 0.86}}, {"relaxed_in": "r2SCAN", "place": "the seventh atomic layer of Si", "sort": "in place of Si", "height_over_the_boundary_A": -8.8, "neighbours": "4 Si at 2.56 to 2.57 Å", "replaces_atom": 124, "counts_as_the_interface": false, "energy_eV": {"r2SCAN": 0.85}, "raises_the_upper_ends_levels_against_the_lowers_by_eV": {"r2SCAN": 0.81}}, {"relaxed_in": "r2SCAN", "place": "the third atomic layer of Si", "sort": "in place of Si", "height_over_the_boundary_A": -3.2, "neighbours": "4 Si at 2.59 to 2.63 Å", "replaces_atom": 180, "counts_as_the_interface": true, "energy_eV": {"r2SCAN": 0.36, "HSE06": 0.35}, "electron_barrier_shift_eV": {"r2SCAN": -0.37, "HSE06": -0.47}}, {"relaxed_in": "r2SCAN", "place": "the first atomic layer of Si", "sort": "in place of Si", "height_over_the_boundary_A": -0.7, "neighbours": "3 Si at 2.58 to 2.65 Å and 1 Pt at 2.64 Å", "replaces_atom": 172, "counts_as_the_interface": true, "energy_eV": {"r2SCAN": 0.04}, "electron_barrier_shift_eV": {"r2SCAN": -0.18}}, {"relaxed_in": "r2SCAN", "place": "the first atomic layer of Si", "sort": "in place of Si", "height_over_the_boundary_A": -0.7, "neighbours": "3 Si at 2.58 to 2.65 Å and 1 Pt at 2.65 Å", "replaces_atom": 162, "counts_as_the_interface": true, "energy_eV": {"r2SCAN": 0.0, "HSE06": 0.0}, "electron_barrier_shift_eV": {"r2SCAN": -0.16, "HSE06": -0.23}}, {"relaxed_in": "r2SCAN", "place": "the first atomic layer of Si", "sort": "in place of Si", "height_over_the_boundary_A": -0.5, "neighbours": "4 Si at 2.56 to 2.95 Å and 1 Pt at 2.95 Å", "replaces_atom": 182, "counts_as_the_interface": true, "energy_eV": {"r2SCAN": 0.01, "HSE06": 0.09}, "electron_barrier_shift_eV": {"r2SCAN": -0.1, "HSE06": -0.16}}, {"relaxed_in": "r2SCAN", "place": "the first atomic layer of Si", "sort": "in place of Si", "height_over_the_boundary_A": -0.4, "neighbours": "4 Si at 2.65 to 2.88 Å and 2 Pt at 2.95 to 3.21 Å", "replaces_atom": 192, "counts_as_the_interface": true, "energy_eV": {"r2SCAN": 0.03}, "electron_barrier_shift_eV": {"r2SCAN": -0.15}}, {"relaxed_in": "r2SCAN", "place": "the interior of PtSi", "sort": "in place of Si", "height_over_the_boundary_A": 7.1, "neighbours": "6 Pt at 2.63 to 2.84 Å and 1 Si at 2.77 Å", "replaces_atom": 282, "counts_as_the_interface": false, "energy_eV": {"r2SCAN": 1.74, "HSE06": 1.8}}], "change_in_an_electrons_potential_energy": {"about": "In r²SCAN, with the dopant on that lowest site: the median over the other atoms in slices of 4 Å, against the deep atoms of Si.", "height_over_the_boundary_A": [-29, -27, -22, -18, -14, -10, -6, -2, 2, 6, 10, 14], "eV": [0.0, 0.0, 0.0, 0.0, 0.0, -0.01, -0.01, 0.0, 0.09, 0.14, 0.16, 0.16]}, "structures": {"about": "Cartesian positions in Å, both relaxed in r²SCAN. The doped one has the lowest site at the interface, and began from PET-MAD's relaxed structure. Atoms count from 1.", "cell": [[7.6993, 7.6993, 0.0], [-7.6993, 7.6993, 0.0], [0.0, 0.0, 58.7705]], "boundary_z": 37.02, "held_atoms": [1, 2, 9, 10, 17, 18, 25, 26, 33, 34, 41, 42, 49, 50, 57, 58, 65, 66, 67, 68, 69, 70, 71, 72, 73, 74, 75, 76, 77, 78, 79, 80, 245, 246, 247, 248, 258, 259, 260, 261, 271, 272, 273, 274, 284, 285, 286, 287, 297, 298, 299, 300, 310, 311, 312, 313], "clean": ["Si 7.388 7.701 7.873", "Si 0.037 1.927 9.159", "Si -5.742 5.777 10.518", "Si -5.779 7.702 11.878", "Si 3.845 11.553 13.239", "Si -3.850 5.779 14.600", "Si -1.925 1.930 15.961", "Si -1.925 3.855 17.322", "Si -0.311 3.851 7.873", "Si 0.037 5.776 9.159", "Si -5.742 9.627 10.518", "Si 1.921 3.853 11.878", "Si -3.854 7.703 13.239", "Si -3.850 9.629 14.600", "Si -1.925 5.780 15.960", "Si -1.925 7.705 17.322", "Si 3.539 11.551 7.873", "Si -3.813 5.776 9.159", "Si -1.892 1.928 10.518", "Si -1.929 3.853 11.878", "Si 7.695 7.703 13.239", "Si -0.001 1.929 14.599", "Si -5.775 5.780 15.960", "Si -5.775 7.705 17.321", "Si -4.161 7.701 7.873", "Si -3.813 9.626 9.159", "Si -1.892 5.777 10.518", "Si -1.929 7.702 11.878", "Si -0.004 3.854 13.239", "Si 0.000 5.779 14.599", "Si 1.924 1.930 15.960", "Si 1.924 3.855 17.322", "Si 3.538 3.851 7.873", "Si 3.886 5.776 9.159", "Si -1.892 9.627 10.518", "Si -1.929 11.552 11.878", "Si -0.004 7.703 13.239", "Si -0.001 9.629 14.599", "Si 1.924 5.780 15.961", "Si 1.924 7.705 17.322", "Si 3.538 7.701 7.873", "Si 3.886 9.626 9.159", "Si -1.892 13.477 10.518", "Si 5.770 7.702 11.878", "Si -0.004 11.553 13.239", "Si -0.001 13.478 14.599", "Si 1.924 9.629 15.960", "Si 1.924 11.555 17.322", "Si -0.311 7.701 7.873", "Si 0.037 9.626 9.159", "Si 1.957 5.777 10.518", "Si 1.921 7.703 11.878", "Si 3.845 3.854 13.239", "Si 3.849 5.779 14.600", "Si -1.925 9.629 15.961", "Si -1.925 11.555 17.322", "Si -0.311 11.551 7.873", "Si 0.037 13.476 9.159", "Si 1.957 9.627 10.518", "Si 1.921 11.552 11.878", "Si 3.845 7.703 13.239", "Si 3.849 9.629 14.600", "Si 5.774 5.780 15.960", "Si 5.774 7.705 17.322", "H 5.915 7.701 7.670", "H -7.444 7.701 6.500", "H 0.256 3.851 6.500", "H -1.784 3.851 7.670", "H -3.594 3.851 6.500", "H 2.065 11.551 7.670", "H -3.594 7.701 6.500", "H -5.634 7.701 7.670", "H 2.065 3.851 7.670", "H -3.594 11.551 6.500", "H 4.105 7.701 6.500", "H 2.065 7.701 7.670", "H 0.256 7.701 6.500", "H -1.784 7.701 7.670", "H 0.256 11.551 6.500", "H -1.784 11.551 7.670", "Si 0.000 0.006 18.683", "Si 0.000 1.931 20.044", "Si -5.773 5.782 21.406", "Si -5.771 7.707 22.766", "Si -3.847 3.858 24.129", "Si -3.846 5.784 25.489", "Si -1.915 1.934 26.848", "Si -1.909 3.861 28.206", "Si 0.001 15.401 29.560", "Si 0.000 3.856 18.683", "Si 0.001 5.781 20.044", "Si 1.926 1.932 21.404", "Si 1.927 3.857 22.764", "Si -3.847 7.709 24.129", "Si -3.844 9.634 25.490", "Si -1.916 5.784 26.846", "Si -1.918 7.703 28.215", "Si 0.007 3.853 29.586", "Si -3.850 3.856 18.682", "Si -3.849 5.780 20.043", "Si -1.924 1.932 21.406", "Si -1.923 3.858 22.767", "Si 0.003 0.008 24.125", "Si 0.005 1.933 25.485", "Si -5.773 5.782 26.847", "Si -5.772 7.709 28.203", "Si 3.857 11.541 29.546", "Si -3.850 7.705 18.682", "Si -3.849 9.631 20.043", "Si -1.925 5.781 21.404", "Si -1.924 7.706 22.765", "Si 0.003 3.859 24.126", "Si 0.006 5.784 25.487", "Si 1.930 1.936 26.847", "Si 1.927 3.855 28.216", "Si -3.851 7.690 29.564", "Si 3.850 3.856 18.683", "Si 3.850 5.782 20.043", "Si -1.925 9.632 21.405", "Si -1.925 11.558 22.765", "Si 0.000 7.708 24.125", "Si -0.004 9.632 25.486", "Si 1.925 5.785 26.858", "Si 1.925 7.717 28.214", "Si 3.853 3.867 29.574", "Si 3.849 7.706 18.683", "Si 3.850 9.631 20.044", "Si 5.774 5.783 21.405", "Si 5.774 7.708 22.768", "Si -0.002 11.558 24.127", "Si 0.000 13.483 25.488", "Si 1.916 9.636 26.847", "Si 1.917 11.558 28.210", "Si 3.849 7.732 29.575", "Si 0.000 7.706 18.683", "Si 0.000 9.631 20.044", "Si 1.926 5.783 21.405", "Si 1.926 7.709 22.766", "Si 3.850 3.858 24.127", "Si 3.846 5.782 25.489", "Si -1.922 9.635 26.859", "Si -1.921 11.568 28.214", "Si 0.005 7.715 29.582", "Si 0.000 11.556 18.683", "Si 0.001 13.481 20.045", "Si 1.926 9.633 21.405", "Si 1.926 11.557 22.768", "Si 3.849 7.710 24.131", "Si 3.851 9.636 25.495", "Si 5.770 5.785 26.845", "Si 5.772 7.707 28.208", "Si -0.003 11.584 29.586", "Si -0.026 1.907 30.930", "Si 1.952 13.450 32.328", "Si -5.702 7.692 33.640", "Si -3.805 3.866 35.079", "Si -3.688 5.878 36.308", "Si 0.020 5.785 30.943", "Si -5.782 9.588 32.236", "Si 1.932 3.808 33.561", "Si -3.766 7.810 35.014", "Si -3.224 9.709 36.348", "Si -3.864 5.743 30.907", "Si 5.778 9.621 32.353", "Si -1.896 3.865 33.688", "Si -7.620 7.648 34.977", "Si 0.213 1.956 36.176", "Si -3.842 9.621 30.907", "Si -1.943 5.735 32.245", "Si -1.926 7.652 33.565", "Si 0.083 3.948 34.993", "Si 0.628 5.841 36.339", "Si 3.851 5.810 30.923", "Si -1.924 9.634 32.275", "Si -1.957 11.607 33.585", "Si -0.029 7.664 34.933", "Si -0.787 9.536 36.165", "Si 3.867 9.655 30.955", "Si 5.760 5.849 32.297", "Si 5.735 7.719 33.777", "Si -0.129 11.524 35.057", "Si -0.045 13.456 36.441", "Si 0.006 9.655 30.932", "Si 1.953 5.812 32.312", "Si 1.931 7.794 33.654", "Si 3.827 3.830 34.933", "Si 3.072 5.700 36.180", "Si 0.013 13.511 30.965", "Si 1.931 9.691 32.297", "Si 1.902 11.555 33.764", "Si 3.755 7.747 35.186", "Si 3.790 9.749 36.647", "Pt 0.093 6.270 38.673", "Pt 3.129 5.503 41.977", "Pt -2.775 11.153 42.594", "Pt 1.738 3.977 39.508", "Si 2.109 6.350 39.981", "Si 3.740 4.859 38.265", "Si -4.591 10.529 41.111", "Pt -3.806 10.092 38.690", "Pt -0.753 9.310 41.949", "Pt 1.087 7.320 42.585", "Pt -2.132 7.778 39.494", "Si -1.748 10.164 39.949", "Si -0.088 8.738 38.258", "Si -0.755 6.728 41.108", "Si 6.038 9.318 37.501", "Pt -2.739 3.463 39.058", "Pt 0.606 2.972 42.001", "Pt -5.290 8.627 42.569", "Pt -0.483 1.854 39.667", "Si -0.611 4.237 40.066", "Si 1.564 1.822 38.108", "Si -7.222 8.011 41.266", "Si 2.033 13.358 37.536", "Pt -6.547 7.315 39.065", "Pt -3.389 6.690 41.875", "Pt -1.451 4.789 42.484", "Si -4.453 7.938 39.997", "Si -2.215 5.683 38.151", "Si -3.489 4.249 41.149", "Pt 2.264 8.470 38.983", "Pt 5.771 8.152 41.946", "Pt -0.234 13.695 42.609", "Pt 4.494 6.758 39.697", "Si 4.357 9.133 40.195", "Si 6.459 7.060 38.195", "Si -2.095 13.064 41.233", "Pt -1.598 12.302 38.996", "Pt 1.892 11.986 41.955", "Pt 3.638 9.868 42.587", "Pt 0.654 10.643 39.713", "Si 0.496 13.011 40.188", "Si 2.595 11.126 38.342", "Si 1.773 9.237 41.227", "Si 1.165 4.891 43.258", "Pt -0.154 6.008 44.914", "Pt 3.211 5.586 47.955", "Pt -2.737 11.175 48.561", "Pt 1.944 4.250 45.627", "Si 1.220 4.907 49.340", "Si 1.852 6.658 46.273", "Si 3.841 4.803 44.258", "Si -4.641 10.587 47.260", "Pt -0.097 6.026 50.924", "Pt 1.828 4.101 51.614", "Si 1.853 6.643 52.270", "Si 3.778 4.718 50.268", "Si -2.737 8.671 43.203", "Pt -3.993 9.844 44.934", "Pt -0.635 9.436 47.956", "Pt 1.109 7.326 48.557", "Pt -1.909 8.081 45.610", "Si -2.631 8.755 49.337", "Si -2.002 10.489 46.275", "Si -0.016 8.648 44.250", "Si -0.800 6.741 47.256", "Pt -3.946 9.876 50.924", "Pt -2.021 7.951 51.614", "Si -1.996 10.492 52.270", "Si -0.071 8.567 50.268", "Si -1.404 2.366 43.216", "Pt -2.714 3.455 44.885", "Pt 0.645 3.017 47.959", "Pt -5.308 8.605 48.561", "Pt -0.613 1.698 45.609", "Si -1.346 2.341 49.339", "Si -0.722 4.101 46.263", "Si 1.294 2.256 44.241", "Si -7.219 8.039 47.262", "Pt -2.663 3.460 50.924", "Pt -0.738 1.535 51.614", "Si -0.713 4.076 52.270", "Si 1.212 2.151 50.268", "Si -5.297 6.191 43.237", "Pt -6.585 7.283 44.915", "Pt -3.208 6.861 47.957", "Pt -1.457 4.755 48.557", "Pt -4.468 5.541 45.592", "Si -5.197 6.188 49.341", "Si -4.574 7.943 46.271", "Si -2.571 6.098 44.188", "Si -3.363 4.194 47.247", "Pt -6.513 7.309 50.924", "Pt -4.588 5.385 51.614", "Si -4.563 7.926 52.270", "Si -2.638 6.001 50.268", "Si 3.737 7.454 43.221", "Pt 2.404 8.555 44.925", "Pt 5.777 8.159 47.954", "Pt -0.178 13.740 48.551", "Pt 4.525 6.826 45.604", "Si 3.786 7.479 49.333", "Si 4.422 9.238 46.248", "Si 6.399 7.413 44.230", "Si -2.083 13.161 47.250", "Pt 2.470 8.593 50.924", "Pt 4.395 6.668 51.614", "Si 4.420 9.209 52.270", "Si 6.345 7.284 50.268", "Si -0.152 11.267 43.215", "Pt -1.460 12.380 44.933", "Pt 1.931 12.009 47.949", "Pt 3.676 9.900 48.542", "Pt 0.671 10.666 45.599", "Si -0.060 11.325 49.337", "Si 0.550 13.070 46.258", "Si 2.553 11.247 44.225", "Si 1.770 9.313 47.250", "Pt -1.380 12.442 50.924", "Pt 0.545 10.517 51.614", "Si 0.570 13.059 52.270", "Si 2.495 11.134 50.268"], "doped": ["Si 7.388 7.701 7.822", "Si 0.037 1.927 9.107", "Si -5.743 5.769 10.467", "Si -5.783 7.692 11.827", "Si 3.840 11.536 13.188", "Si -3.858 5.760 14.549", "Si -1.934 1.904 15.910", "Si -1.936 3.827 17.272", "Si -0.311 3.851 7.822", "Si 0.037 5.776 9.107", "Si -5.743 9.619 10.467", "Si 1.916 3.842 11.827", "Si -3.859 7.686 13.188", "Si -3.858 9.609 14.549", "Si -1.934 5.754 15.911", "Si -1.936 7.677 17.272", "Si 3.539 11.551 7.822", "Si -3.813 5.776 9.107", "Si -1.893 1.919 10.467", "Si -1.934 3.842 11.827", "Si 7.690 7.686 13.188", "Si -0.008 1.910 14.549", "Si -5.784 5.754 15.911", "Si -5.786 7.677 17.272", "Si -4.161 7.701 7.822", "Si -3.813 9.626 9.107", "Si -1.893 5.769 10.467", "Si -1.933 7.692 11.827", "Si -0.010 3.837 13.188", "Si -0.008 5.760 14.549", "Si 1.916 1.904 15.910", "Si 1.913 3.827 17.272", "Si 3.538 3.851 7.822", "Si 3.886 5.776 9.107", "Si -1.893 9.619 10.467", "Si -1.933 11.542 11.827", "Si -0.010 7.686 13.188", "Si -0.009 9.609 14.549", "Si 1.916 5.754 15.911", "Si 1.913 7.677 17.272", "Si 3.538 7.701 7.822", "Si 3.886 9.626 9.107", "Si -1.893 13.468 10.467", "Si 5.766 7.692 11.827", "Si -0.010 11.536 13.188", "Si -0.008 13.459 14.549", "Si 1.915 9.603 15.911", "Si 1.913 11.526 17.272", "Si -0.311 7.701 7.822", "Si 0.037 9.626 9.107", "Si 1.957 5.769 10.467", "Si 1.916 7.692 11.827", "Si 3.840 3.837 13.188", "Si 3.841 5.760 14.549", "Si -1.934 9.603 15.911", "Si -1.936 11.526 17.272", "Si -0.311 11.551 7.822", "Si 0.037 13.476 9.107", "Si 1.956 9.619 10.467", "Si 1.916 11.542 11.827", "Si 3.840 7.686 13.188", "Si 3.841 9.609 14.549", "Si 5.765 5.754 15.911", "Si 5.763 7.677 17.272", "H 5.915 7.701 7.619", "H -7.444 7.701 6.449", "H 0.256 3.851 6.449", "H -1.784 3.851 7.619", "H -3.594 3.851 6.449", "H 2.065 11.551 7.619", "H -3.594 7.701 6.449", "H -5.634 7.701 7.619", "H 2.065 3.851 7.619", "H -3.594 11.551 6.449", "H 4.105 7.701 6.449", "H 2.065 7.701 7.618", "H 0.256 7.701 6.449", "H -1.784 7.701 7.618", "H 0.256 11.551 6.449", "H -1.784 11.551 7.619", "Si -0.012 -0.029 18.633", "Si -0.015 1.894 19.996", "Si -5.789 5.737 21.357", "Si -5.791 7.660 22.718", "Si -3.868 3.805 24.082", "Si -3.868 5.729 25.443", "Si -1.940 1.872 26.799", "Si -1.939 3.795 28.158", "Si -0.024 15.335 29.515", "Si -0.012 3.821 18.634", "Si -0.014 5.744 19.995", "Si 1.909 1.888 21.356", "Si 1.907 3.811 22.716", "Si -3.866 7.654 24.079", "Si -3.866 9.579 25.438", "Si -1.940 5.723 26.801", "Si -1.948 7.644 28.166", "Si -0.020 3.773 29.530", "Si -3.862 3.821 18.633", "Si -3.864 5.743 19.995", "Si -1.940 1.888 21.359", "Si -1.942 3.812 22.720", "Si -0.017 -0.046 24.080", "Si -0.016 1.879 25.438", "Si -5.795 5.720 26.804", "Si -5.797 7.647 28.158", "Si 3.833 11.472 29.511", "Si -3.862 7.670 18.633", "Si -3.864 9.593 19.995", "Si -1.940 5.737 21.356", "Si -1.942 7.659 22.717", "Si -0.016 3.807 24.079", "Si -0.016 5.730 25.442", "Si 1.910 1.873 26.798", "Si 1.904 3.789 28.168", "Si -3.877 7.621 29.522", "Si 3.837 3.821 18.633", "Si 3.835 5.744 19.994", "Si -1.940 9.588 21.357", "Si -1.943 11.512 22.717", "Si -0.018 7.654 24.078", "Si -0.025 9.577 25.439", "Si 1.903 5.724 26.814", "Si 1.897 7.653 28.173", "Si 3.827 3.793 29.532", "Si 3.837 7.671 18.634", "Si 3.836 9.594 19.996", "Si 5.759 5.739 21.356", "Si 5.756 7.661 22.721", "Si -0.021 11.505 24.080", "Si -0.022 13.427 25.444", "Si 1.895 9.571 26.801", "Si 1.898 11.491 28.165", "Si 3.827 7.668 29.530", "Si -0.013 7.671 18.634", "Si -0.015 9.594 19.995", "Si 1.910 5.739 21.356", "Si 1.908 7.662 22.717", "Si 3.830 3.807 24.078", "Si 3.823 5.728 25.442", "Si -1.947 9.572 26.805", "Si -1.951 11.498 28.164", "Si -0.030 7.644 29.537", "Si -0.013 11.521 18.634", "Si -0.014 13.444 19.995", "Si 1.910 9.589 21.357", "Si 1.907 11.511 22.720", "Si 3.829 7.656 24.082", "Si 3.828 9.578 25.446", "Si 5.746 5.723 26.800", "Si 5.748 7.645 28.161", "Si -0.029 11.507 29.528", "Si -0.061 1.838 30.893", "Si 1.916 13.363 32.281", "Si -5.817 7.590 33.614", "Si -3.876 3.704 35.145", "Si -3.714 5.753 36.322", "Si -0.024 5.699 30.881", "Si -5.826 9.503 32.211", "Si 1.855 3.754 33.489", "Si -3.814 7.539 34.854", "Sb -3.258 9.598 36.306", "Si -3.890 5.678 30.872", "Si 5.755 9.547 32.337", "Si -1.958 3.771 33.710", "Si -7.683 7.543 35.066", "Si 0.184 1.923 36.186", "Si -3.882 9.545 30.874", "Si -1.971 5.625 32.215", "Si -1.918 7.564 33.496", "Si 0.050 3.894 34.975", "Si 0.614 5.783 36.337", "Si 3.833 5.740 30.870", "Si -1.957 9.561 32.228", "Si -1.966 11.545 33.521", "Si -0.029 7.563 34.884", "Si -0.620 9.472 36.111", "Si 3.847 9.583 30.922", "Si 5.753 5.786 32.236", "Si 5.732 7.630 33.744", "Si -0.140 11.489 34.994", "Si -0.128 13.291 36.541", "Si -0.023 9.586 30.885", "Si 1.914 5.740 32.225", "Si 1.908 7.699 33.573", "Si 3.771 3.894 34.798", "Si 3.050 5.664 36.169", "Si -0.008 13.430 30.901", "Si 1.904 9.618 32.252", "Si 1.889 11.476 33.729", "Si 3.730 7.650 35.085", "Si 3.713 9.482 36.666", "Pt 0.110 6.297 38.653", "Pt 3.136 5.517 41.946", "Pt -2.737 11.195 42.569", "Pt 1.796 4.093 39.530", "Si 2.069 6.569 40.033", "Si 3.786 4.922 38.274", "Si -4.604 10.589 41.146", "Pt -3.834 10.102 38.839", "Pt -0.742 9.331 41.938", "Pt 1.115 7.343 42.544", "Pt -2.082 7.861 39.514", "Si -1.780 10.354 40.023", "Si -0.034 8.768 38.267", "Si -0.753 6.748 41.107", "Si 5.965 9.425 37.469", "Pt -2.701 3.567 39.110", "Pt 0.587 2.984 41.963", "Pt -5.274 8.664 42.582", "Pt -0.600 1.778 39.699", "Si -0.559 4.253 40.074", "Si 1.452 1.931 38.195", "Si -7.194 8.017 41.293", "Si 1.989 13.378 37.542", "Pt -6.516 7.358 39.075", "Pt -3.354 6.753 41.893", "Pt -1.441 4.828 42.519", "Si -4.429 7.946 40.027", "Si -2.217 5.759 38.175", "Si -3.479 4.309 41.194", "Pt 2.398 8.661 38.826", "Pt 5.773 8.156 41.977", "Pt -0.216 13.718 42.612", "Pt 4.493 6.804 39.703", "Si 4.418 9.204 40.222", "Si 6.472 7.217 38.277", "Si -2.064 13.098 41.188", "Pt -1.485 12.440 38.868", "Pt 1.900 11.997 41.967", "Pt 3.648 9.888 42.597", "Pt 0.644 10.670 39.731", "Si 0.545 13.052 40.210", "Si 2.641 11.188 38.443", "Si 1.802 9.260 41.195", "Si 1.166 4.903 43.234", "Pt -0.128 6.034 44.907", "Pt 3.223 5.595 47.955", "Pt -2.733 11.180 48.561", "Pt 1.956 4.264 45.611", "Si 1.228 4.913 49.341", "Si 1.863 6.672 46.277", "Si 3.852 4.826 44.239", "Si -4.637 10.606 47.257", "Pt -0.097 6.026 50.924", "Pt 1.828 4.101 51.614", "Si 1.853 6.643 52.271", "Si 3.778 4.718 50.268", "Si -2.712 8.711 43.213", "Pt -3.971 9.875 44.925", "Pt -0.622 9.451 47.959", "Pt 1.114 7.328 48.560", "Pt -1.887 8.107 45.614", "Si -2.621 8.764 49.338", "Si -1.988 10.514 46.279", "Si 0.002 8.666 44.235", "Si -0.791 6.754 47.257", "Pt -3.946 9.876 50.924", "Pt -2.021 7.951 51.614", "Si -1.996 10.492 52.271", "Si -0.071 8.567 50.268", "Si -1.403 2.390 43.226", "Pt -2.710 3.467 44.897", "Pt 0.655 3.030 47.955", "Pt -5.301 8.615 48.558", "Pt -0.603 1.714 45.610", "Si -1.339 2.349 49.338", "Si -0.709 4.123 46.262", "Si 1.295 2.278 44.238", "Si -7.212 8.050 47.263", "Pt -2.663 3.460 50.924", "Pt -0.738 1.535 51.614", "Si -0.713 4.076 52.271", "Si 1.212 2.151 50.268", "Si -5.272 6.215 43.236", "Pt -6.570 7.299 44.917", "Pt -3.195 6.878 47.953", "Pt -1.451 4.763 48.555", "Pt -4.452 5.562 45.594", "Si -5.189 6.200 49.338", "Si -4.558 7.967 46.267", "Si -2.557 6.136 44.205", "Si -3.359 4.205 47.253", "Pt -6.513 7.309 50.924", "Pt -4.588 5.385 51.614", "Si -4.563 7.926 52.271", "Si -2.638 6.001 50.268", "Si 3.747 7.461 43.229", "Pt 2.410 8.567 44.920", "Pt 5.785 8.170 47.952", "Pt -0.173 13.748 48.552", "Pt 4.527 6.838 45.605", "Si 3.795 7.487 49.335", "Si 4.429 9.250 46.254", "Si 6.413 7.424 44.249", "Si -2.076 13.171 47.251", "Pt 2.470 8.593 50.924", "Pt 4.395 6.668 51.614", "Si 4.420 9.209 52.271", "Si 6.345 7.284 50.268", "Si -0.134 11.278 43.231", "Pt -1.445 12.410 44.928", "Pt 1.939 12.022 47.947", "Pt 3.677 9.904 48.544", "Pt 0.679 10.682 45.605", "Si -0.050 11.336 49.339", "Si 0.565 13.088 46.263", "Si 2.562 11.266 44.239", "Si 1.774 9.318 47.250", "Pt -1.380 12.442 50.924", "Pt 0.545 10.517 51.614", "Si 0.570 13.059 52.271", "Si 2.495 11.134 50.268"]}, "notes_on_the_results": {"warnings": ["In r²SCAN the Fermi level of the clean cell lies at or past a band edge of Si. Carriers then limit the shift, which depends on the method's gap and the slab's thickness.", "In r²SCAN a site about halfway to the interior of Si differs from the like site there by −0.24 eV, so that reference depends on its depth or its neighbours."]}, "run_times": ["r²SCAN relaxation in our DFT code, 32 runs (313 atoms): 564 to 1,269 s each on 16 vCPUs (AMD EPYC, Intel Xeon).", "search of the dopant's sites with the learned potential PET-MAD (313 atoms): 2,762 s on 16 vCPUs (AMD EPYC).", "r²SCAN single point in our DFT code, 12 runs (313 atoms): 355 to 2,036 s each on 32 vCPUs (AMD EPYC).", "HSE06 single point in our DFT code, 12 runs (313 atoms): 331 to 677 s each on 60 vCPUs (AMD EPYC, Intel Xeon).", "r²SCAN single point in our DFT code, 12 runs (313 atoms): 227 to 389 s each on 16 vCPUs (AMD EPYC).", "r²SCAN band edges of a bulk crystal in our DFT code, 2 runs (2 atoms): 5 s each on 16 vCPUs (AMD EPYC).", "HSE06 band edges of a bulk crystal in our DFT code (2 atoms): 7 s on 16 vCPUs (AMD EPYC)."]}